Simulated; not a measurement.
{"formula": "CsGdZnSe3", "space_group": "Cmcm", "property": "a calculation that gave no result", "of": {"calculation": "magnetocrystalline anisotropy", "settings": {"functional": "r2SCAN", "self-consistent": true}}, "method": {"name": "magnetocrystalline anisotropy, for the crystal as relaxed in r²SCAN+rVV10", "program": "dft"}, "notes": ["The remaining notes are on the crystal's structure and ground state.", "The gap in r²SCAN+rVV10 is typically 20 to 30% too narrow, by our tests.", "r²SCAN+rVV10 can choose the wrong magnetic order, or give one to a crystal that really has none."], "structure": {"cell": {"a": 4.159, "b": 15.771, "c": 10.997}, "sites": [["Cs", "4c", 0, 0.2592, 0.25], ["Gd", "4a", 0, 0, 0], ["Zn", "4c", 0, 0.5407, 0.25], ["Se", "4c", 0, 0.9459, 0.25], ["Se", "8f", 0, 0.38, 0.5608]], "relaxed_in": "r²SCAN+rVV10", "starting_structure": "a measured one from the Crystallography Open Database"}, "ground_state": {"method": "r²SCAN+rVV10", "program": "dft", "energy_above_hull_meV_per_atom": 0, "magnetic_order": "antiferromagnetic"}, "notes_on_the_results": {"notes": ["The anisotropy is not settled, since the spins' response to spin–orbit coupling comes out unstable. An unstable response may be the method's fault, or the calculated collinear order may be no minimum."]}, "run_times": {"this_calculation": ["r²SCAN single point with force-theorem magnetic anisotropy, stopped by an error, 3 runs (24 atoms, 20 k-points, spin-polarised): 1.8 to 2.8 min each on 16 vCPUs (AMD EPYC), summing to 6.9 min."]}}